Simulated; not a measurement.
{"formula": "Ag3GeF7", "space_group": "Cm", "property": "band gap", "method": {"name": "HSE06, without phonons or spin–orbit coupling, but for the values that name the coupling", "program": "dft", "known_error": "In our tests on 80 compounds of Cu or Ag, HSE06 missed the measured gap by 0.35 eV on average, and was usually too narrow."}, "notes": ["Coordinates of k are in the reciprocal axes of the conventional cell."], "caution": "The crystal's structure or ground state is in some doubt; see the notes after the results.", "structure": {"cell": {"a": 7.933, "b": 7.545, "c": 5.74, "beta": 116.8}, "sites": [["Ag", "2a", 0, 0, 0], ["Ag", "4b", 0.0199, 0.2334, 0.4023], ["Ge", "2a", 0.5078, 0, 0.9138], ["F", "2a", -0.0115, 0, 0.6073], ["F", "2a", 0.3855, 0, 0.1173], ["F", "2a", 0.6434, 0, 0.7306], ["F", "4b", 0.1632, 0.3291, 0.1262], ["F", "4b", 0.359, 0.1709, 0.7092]], "relaxed_in": "r²SCAN", "starting_structure": "a calculated one from the Alexandria database"}, "values": {"band_gap_eV": 2.56, "gap_type": "indirect", "valence_top_at": "zone-boundary point k = (1, 0, −0.5)", "conduction_bottom_at": "Γ", "least_direct_gap_eV": 2.92, "least_direct_gap_at": "Γ", "band_gap_with_spin_orbit_eV": 2.51}, "ground_state": {"method": "r²SCAN", "program": "dft", "energy_above_hull_meV_per_atom": 26, "band_gap_eV": 1.23, "magnetic_order": "none"}, "notes_on_the_results": {"notes": ["The gap with spin–orbit coupling is HSE06's, less the 0.05 eV that the coupling takes from the gap in r²SCAN on this structure.", "The remaining notes are on the crystal's structure and ground state.", "The crystal's relaxation moved far from the starting structure."]}, "run_times": {"this_property": ["HSE06 single point with band energies (11 atoms, 100 k-points, bands at 5 k-points): 46 s on 16 vCPUs (AMD EPYC).", "r²SCAN+SOC single point with band energies (11 atoms, 60 k-points, with a search for the band edges over many further k-points): 31 s on 16 vCPUs (AMD EPYC).", "Together these used 21 vCPU-minutes.", "Of these, the runs added for a study of the band edges with spin–orbit coupling (methods run: r²SCAN+SOC) used 8.3 vCPU-minutes.", "A calculation may also rest on runs that weren't added for it."]}}